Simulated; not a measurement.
{"formula": "PrOsPO", "space_group": "P4/nmm", "property": "plasma frequency and Fermi velocity", "method": {"name": "r²SCAN", "program": "Our DFT code and BoltzTraP2 26.3.1", "known_error": "In our tests on 28 metals, its plasma frequencies missed the measured ones by 13% in the median and were mostly too high, most of all in the magnets Fe and FeSn, at 1.7 and 2.6 times the measured."}, "notes": ["BoltzTraP2 interpolated the bands from 360 irreducible k-points. The sums over the Fermi surface are at 300 K, without spin–orbit coupling. The plasma frequency is Drude's, unscreened. All electrons are taken to have one mean free path λ, which isn't calculated. Correlations that make electrons heavier are left out.", "The remaining notes are on the crystal's structure and ground state.", "Pr is calculated as trivalent, with its 4f electrons held in the core, so their moment and levels are left out. Its PAW file is pslibrary's, regenerated with an added f projector that was set by agreement with VASP.", "The ground state's values with spin–orbit coupling are our DFT code's without it, plus the changes that VASP finds in r²SCAN, since our DFT code can't add it with our PAW files that hold 4f electrons in the core."], "structure": {"origin_choice": 2, "cell": {"a": 4.047, "c": 8.387}, "sites": [["Pr", "2c", 0.25, 0.25, 0.3562], ["Os", "2a", 0.75, 0.25, 0], ["P", "2c", 0.25, 0.25, 0.8595], ["O", "2b", 0.75, 0.25, 0.5]], "relaxed_in": "r²SCAN", "starting_structure": "a calculated one from the Materials Project"}, "values": {"plasma_frequency_eV": 3.01, "rms_fermi_velocity_1e5_m_per_s": 5.78, "resistivity_times_mean_free_path_1e-16_ohm_m2": 31.9, "lowest_plasma_frequency_eV": 0.39, "highest_plasma_frequency_eV": 3.68, "resistivity_times_mean_free_path_along_best_axis_1e-16_ohm_m2": 21.4, "resistivity_times_mean_free_path_along_worst_axis_1e-16_ohm_m2": null}, "ground_state": {"method": "r²SCAN", "program": "our DFT code", "energy_above_hull_meV_per_atom": 0, "magnetic_order_without_4f_moments": "none"}, "notes_on_the_results": {"notes": ["The plasma frequency is 3.68 eV in the ab plane and 0.39 along c, with a root mean square of 3.01. On their own k-mesh, these sums have 0.18 states per eV and atom at the Fermi level.", "The resistivity times λ is 21.4 × 10⁻¹⁶ Ω m² in the ab plane and 2300 along c, with a harmonic mean of 31.9. A product of over 999 isn't given as a value, since it is only rough, and the k-mesh's noise can make it far too low."]}, "run_times": {"this_property": ["Our DFT code, r²SCAN single point with band energies, 2 runs (8 atoms, 300 k-points): 13 s (bands at 65 k-points) and 15 s (bands at 147 k-points) on 4 vCPUs (AMD EPYC).", "Our DFT code, r²SCAN single point with band energies, 3 runs (8 atoms, 300 k-points): from 8 s (bands at 360 k-points) to 10 s (bands at 320 k-points) on 16 vCPUs (AMD EPYC), summing to 28 s.", "BoltzTraP2, band interpolation and Boltzmann transport, 3 runs (8 atoms, 6 bands): from 4 s (147 irreducible k-points) to 6 s (360 irreducible k-points) on 4 vCPUs (AMD EPYC), summing to 15 s.", "Together these used 10 vCPU-minutes."]}}